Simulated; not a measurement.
{"formula": "CeNd5N6", "space_group": "C2/m", "property": "relaxed structure and formation energy", "method": {"name": "r²SCAN", "program": "our DFT code", "known_error": "On compounds of trivalent lanthanides with 4f in the core in our tests, it missed measured volumes by 1.5% and five formation enthalpies by 0.1 eV per atom on average. Its competing phases and elements may have used any of our builds. Put on one zero, their energies agreed within 0.13 meV per atom in nine of ten, but about one magnetic run in fifty ended in another state."}, "notes": ["A learned potential took the relaxation's first steps, and DFT finished it. No distortion of lower symmetry was looked for, except any that an order of spins or orbitals brings, so the crystal may be unstable against one.", "The hull is built from a list of measured and predicted phases of these elements, in the same method. Most of those were relaxed by a learned potential and then loosely by DFT, which in a few left the potential's cell as it was.", "The states at the Fermi level are averaged over about 0.1 eV.", "A label such as Nd1 counts that element's sites, in the structure's order.", "The formation energy is relative to fcc Ce, double hcp Nd and N₂ molecules.", "Our list of phases has no other structure of this formula, so none was compared.", "Nd is calculated as trivalent, with its 4f electrons held in the core, so their moment and levels are left out. Its PAW file is pslibrary's, regenerated with an added f projector that was set by agreement with VASP.", "Holding 4f in the core leaves false steps in formation energy from one lanthanide to the next. The energy above the hull mostly cancels these steps. r²SCAN leaves the 4f electron of trivalent Ce at the Fermi level, which can make an insulator a metal. A partly filled 4f shell has several states in r²SCAN, and a calculation can end in one that is up to 0.1 eV per atom above the lowest. A frozen 4f shell overstates the lanthanides' contraction."], "values": {"formation_energy_eV_per_atom": -1.63, "energy_above_hull_meV_per_atom": 0, "band_gap_eV": 0.0, "states_at_fermi_level_per_eV_per_atom": 0.24, "unenhanced_sommerfeld_coefficient_mJ_per_K2_per_mol_of_atoms": 0.56, "density_g_per_cm3": 7.77, "volume_Å3_per_atom": 16.85, "magnetic_order_without_the_4f_moments_of_Nd": "none", "dimensions_of_bonding": 3, "is_polar": false, "nearest_neighbours_Å": {"Ce–N": 2.48, "Nd–N": 2.55}, "neighbours": {"Ce": "6 N at 2.48 Å and 12 Nd (6 at 3.62 and 6 at 3.63 Å) [CeN₆ octahedron]", "Nd1": "6 N (4 at 2.56 and 2 at 2.64 Å), 10 Nd (8 at 3.62 and 2 at 3.63 Å) and 2 Ce at 3.62 Å [NdN₆ octahedron, angles 86 to 94°]", "Nd2": "6 N (4 at 2.57 and 2 at 2.58 Å), 9 Nd (5 at 3.62 and 4 at 3.63 Å) and 3 Ce at 3.63 Å [NdN₆ octahedron]", "Nd3": "6 N (2 at 2.55, 2 at 2.56 and 2 at 2.65 Å), 10 Nd (1 at 3.61, 4 at 3.62 and 5 at 3.63 Å) and 2 Ce at 3.62 Å [NdN₆ octahedron]", "N1": "1 Ce at 2.48 Å and 5 Nd (2 at 2.55, 2 at 2.57 and 1 at 2.64 Å)", "N2": "1 Ce at 2.48 Å and 5 Nd at 2.56 to 2.65 Å"}, "lowest_mixture_of_other_formulas": [{"formula": "CeNd4N5", "space_group": "I4/m", "share_of_atoms": 0.833, "formation_energy_eV_per_atom": -1.632, "structure_is_from": "Alexandria"}, {"formula": "NdN", "space_group": "Fm-3m", "share_of_atoms": 0.167, "formation_energy_eV_per_atom": -1.59, "structure_is_from": "the Materials Project"}], "energy_above_that_mixture_meV_per_atom": -4}, "structure": {"cell": {"a": 6.279, "b": 10.877, "c": 6.279, "beta": 109.49}, "sites": [["Ce", "2a", 0, 0, 0], ["Nd", "2d", 0, 0.5, 0.5], ["Nd", "4g", 0, 0.3334, 0], ["Nd", "4h", 0, 0.166, 0.5], ["N", "4i", 0.2404, 0, 0.7562], ["N", "8j", 0.2418, 0.1606, 0.2437]], "relaxed_in": "r²SCAN", "before_relaxation": {"source": "a calculated one from the Alexandria database", "space_group": "C2/m", "cell": {"a": 6.294, "b": 10.899, "c": 6.294, "beta": 109.48}, "sites": [["Ce", "2a", 0, 0, 0], ["Nd", "2d", 0, 0.5, 0.5], ["Nd", "4g", 0, 0.3333, 0], ["Nd", "4h", 0, 0.1661, 0.5], ["N", "4i", 0.2402, 0, 0.7563], ["N", "8j", 0.2415, 0.1605, 0.2434]]}}, "notes_on_the_results": {"notes": ["Through its 6 N, Ce shares edges with 12 Nd, and corners with 6 Nd. Through their 6 N, Nd1 and Nd3 each share edges with 2 Ce and 10 Nd, and corners with 2 Ce and 4 Nd (Nd–N–Nd 176°). Through its 6 N, Nd2 shares edges with 3 Ce and 9 Nd, and corners with 6 Nd (Nd–N–Nd 176°).", "The relaxed crystal is itself among the listed phases, one from Alexandria.", "No lower state came from starting with parallel or opposed spins.", "Its Fermi level lies about 0.9 eV above a gap of about 0.4 eV, with 1 electron between them for every 12 atoms."]}, "run_times": {"relaxation_and_ground_state": ["The learned potential PET-OMat, first guess at the structure, which DFT may not use (12 atoms): 9 s on 4 vCPUs (Intel Xeon).", "Our DFT code, r²SCAN single point, 4 runs (12 atoms): from 21 s (60 k-points, spin-polarised) to 23 s (180 k-points, light settings) on 4 vCPUs (Intel Xeon), summing to 86 s.", "Our DFT code, r²SCAN single point, 8 runs: from 11 s (12 atoms, 180 k-points, spin-polarised, light settings) to 36 s (24 atoms, 96 k-points, spin-polarised, light settings) on 16 vCPUs (Intel Xeon), summing to 3.0 min.", "Our DFT code, r²SCAN relaxation (12 atoms, 6×6×6 k-mesh, 5 steps): 13 s on 16 vCPUs (Intel Xeon).", "Our DFT code, r²SCAN single point with band energies (12 atoms, 240 k-points, bands at 306 k-points): 18 s on 16 vCPUs (Intel Xeon).", "Together these used 63 vCPU-minutes."]}}